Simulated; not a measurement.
{"formula": "CsNaZnBr4", "space_group": "P2_1/m", "property": "effective masses", "method": {"name": "r²SCAN+rVV10 without spin–orbit coupling or phonons, as the bare bands' conductivity masses, averaged over each edge's carriers at 300 K", "program": "The DFT code and BoltzTraP2 26.3.1", "known_error": "In our tests against HSE06 with spin–orbit coupling, r²SCAN's mean masses were 8% off for the electrons of 12 semiconductors and 13% off for the holes of nine, which were mostly too light."}, "notes": ["A carrier's mass is the harmonic mean over directions.", "The distance to the next band is the least at one k-point, among the states within 0.1 eV of the edge.", "The remaining notes are on the crystal's structure and ground state.", "The gap of a halide in r²SCAN+rVV10 is typically 25 to 35% too narrow, by our tests."], "values": {"electron_mass_mₑ": 0.38, "electron_masses_by_direction_mₑ": {"along b": 0.36, "at 6° from c": 0.38, "at 6° from the normal to the bc plane": 0.39}, "electron_density_of_states_mass_mₑ": 0.37, "effective_density_of_conduction_states_at_300_K_per_cm3": 5.6e+18, "conduction_bottom_at": "Γ", "distance_to_the_next_conduction_band_eV": 1.06, "hole_mass_mₑ": 1.8, "hole_masses_by_direction_mₑ": {"along b": 0.63, "at 7° from the normal to the bc plane": 12, "at 7° from c": 38}, "hole_density_of_states_mass_mₑ": 3.4, "effective_density_of_valence_states_at_300_K_per_cm3": 1.6e+20, "valence_top_at": "Γ", "distance_to_the_next_valence_band_eV": 0.1}, "structure": {"cell": {"a": 6.749, "b": 7.41, "c": 9.635, "beta": 109.84}, "sites": [["Cs", "2e", 0.249, 0.25, 0.4362], ["Na", "2e", 0.2875, 0.25, 0.9531], ["Zn", "2e", 0.7039, 0.25, 0.822], ["Br", "2e", 0.8745, 0.25, 0.6396], ["Br", "2e", 0.9473, 0.25, 0.0663], ["Br", "4f", 0.4677, -0.0048, 0.7839]], "relaxed_in": "r²SCAN+rVV10", "starting_structure": "a calculated one from the Alexandria database"}, "ground_state": {"method": "r²SCAN+rVV10", "program": "dft", "energy_above_hull_meV_per_atom": 15, "magnetic_order": "none"}, "run_times": {"this_property": ["r²SCAN+rVV10 single point with band energies, 6 runs (14 atoms, 24 k-points): from 10 s (bands at 40 k-points) to 28 s (bands at 320 k-points) on 16 vCPUs (Intel Xeon), summing to 1.8 min.", "BoltzTraP2, band interpolation and Boltzmann transport (14 atoms, 6 bands, 553 irreducible k-points): 13 s on 4 vCPUs (AMD EPYC).", "Together these used 30 vCPU-minutes."]}}